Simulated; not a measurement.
{"formula": "C4H6AgN3O3S", "space_group": "P-1", "property": "Seebeck coefficient against doping and temperature", "of": {"carriers": "holes"}, "method": {"name": "Boltzmann equation at a constant relaxation time, on r²SCAN's bands with spin–orbit coupling and without rVV10", "program": "The DFT code and BoltzTraP2 26.3.1", "known_error": "In our only tests with gaps over 1 eV in r²SCAN, on three oxides and TiCoSb, whose gaps reach 2.2 eV, it fell short of all 14 measured coefficients, typically by a third. Our checks add no k-points between the lines that a note describes, so a value can occasionally be off by several times what they show, above all where many bands cross near an edge, as in a supercell."}, "notes": ["Each mass is that of one parabolic band with as many holes and the same conductivity or Seebeck coefficient.", "The values without an axis are for grains of all orientations side by side. In so low a symmetry the axes are the conductivity's principal ones, which are found anew at each doping and temperature.", "While one sign of carrier conducts, the coefficient depends on how the relaxation time changes with energy, and not on its length. The second set of values has scattering in proportion to the density of states, which in doped crystals missed measurements by more, nearly always falling short, and sometimes had the wrong sign.", "Doping only moves the Fermi level in the static crystal's bands, which is crude at 10²¹ per cm³. Phonon drag and polarons are left out, and whether the crystal can be so doped or so heated isn't calculated.", "The remaining notes are on the crystal's structure and ground state.", "r²SCAN+rVV10 puts Cu's and Ag's filled d levels too high, so such a compound's gap is typically 0.6 to 1.1 eV too narrow, and can close."], "caution": "Some of these results are doubtful; see the notes after them.", "structure": {"cell": {"a": 6.699, "b": 7.77, "c": 8.573, "alpha": 99.92, "beta": 97.25, "gamma": 118.45}, "sites": [["Ag", "2i", 0.0277, 0.019, 0.3134], ["C", "2i", 0.2374, 0.6906, 0.7883], ["C", "2i", 0.2421, 0.7303, 0.626], ["C", "2i", 0.2851, 0.7606, 0.355], ["C", "2i", 0.3314, 0.7564, 0.1913], ["O", "2i", 0.1842, 0.3131, 0.9427], ["O", "2i", 0.2284, 0.0628, 0.9785], ["O", "2i", 0.2738, 0.2917, 0.1888], ["N", "2i", 0.1514, 0.8304, 0.5698], ["N", "2i", 0.1773, 0.8489, 0.4165], ["N", "2i", 0.2295, 0.2234, 0.0364], ["H", "2i", 0.0866, 0.6884, 0.8257], ["H", "2i", 0.2318, 0.5483, 0.7883], ["H", "2i", 0.2309, 0.6015, 0.1117], ["H", "2i", 0.2836, 0.8538, 0.1389], ["H", "2i", 0.3959, 0.8123, 0.8773], ["H", "2i", 0.5156, 0.808, 0.1966], ["S", "2i", 0.366, 0.6495, 0.4881]], "relaxed_in": "r²SCAN+rVV10", "starting_structure": "a measured one from the Crystallography Open Database"}, "values": {"net_doping_per_cm3": [1e+18, 1e+19, 1e+20, 1e+21], "seebeck_coefficient_microvolt_per_K": {"300 K": [766, 567, 369, 170], "600 K": [806, 607, 409, 208], "900 K": [818, 620, 421, 219]}, "seebeck_coefficient_with_scattering_by_density_of_states_microvolt_per_K": {"300 K": [771, 572, 375, 185], "600 K": [819, 621, 422, 222], "900 K": [833, 635, 436, 234]}, "seebeck_coefficient_by_axis_microvolt_per_K": {"best conducting": {"300 K": [767, 568, 370, 172], "600 K": [810, 612, 413, 213], "900 K": [824, 625, 426, 224]}, "second": {"300 K": [763, 564, 366, 166], "600 K": [796, 598, 399, 196], "900 K": [806, 608, 409, 205]}, "third": {"300 K": [769, 570, 371, 166], "600 K": [790, 592, 393, 188], "900 K": [802, 603, 404, 200]}}, "conductivity_over_relaxation_time_1e18_per_ohm_m_s": {"300 K": [0.002, 0.02, 0.19, 1.7], "600 K": [0.0013, 0.013, 0.13, 1.2], "900 K": [0.00098, 0.0098, 0.097, 0.92]}, "conductivity_over_relaxation_time_by_axis_1e18_per_ohm_m_s": {"best conducting": {"300 K": [0.004, 0.04, 0.4, 3.5], "600 K": [0.0027, 0.027, 0.27, 2.5], "900 K": [0.0021, 0.021, 0.21, 2.0]}, "second": {"300 K": [0.0016, 0.016, 0.16, 1.4], "600 K": [0.00098, 0.0097, 0.097, 0.89], "900 K": [0.00071, 0.0071, 0.071, 0.65]}, "third": {"300 K": [0.00028, 0.0028, 0.028, 0.25], "600 K": [0.00017, 0.0017, 0.017, 0.15], "900 K": [0.00012, 0.0012, 0.012, 0.11]}}, "fermi_level_below_the_valence_band_top_eV": {"300 K": [-0.19, -0.13, -0.07, -0.01], "600 K": [-0.42, -0.3, -0.18, -0.05], "900 K": [-0.65, -0.47, -0.29, -0.11]}, "conductivity_mass_in_electron_masses": {"300 K": [14, 14, 15, 17], "600 K": [22, 22, 22, 24], "900 K": [29, 29, 29, 31]}, "seebeck_mass_in_electron_masses": {"300 K": [8.2, 8.2, 8.2, 7.4], "600 K": [5.6, 5.6, 5.6, 5.1], "900 K": [4.1, 4.1, 4.1, 3.8]}, "highest_power_factor_over_relaxation_time_1e10_W_per_m_K2_s": {"300 K": 5.0, "600 K": 5.1, "900 K": 4.4}, "doping_at_that_power_factor_per_cm3": {"300 K": 8e+20, "600 K": 1e+21, "900 K": 1e+21}, "seebeck_coefficient_at_that_power_factor_microvolt_per_K": {"300 K": 193, "600 K": 208, "900 K": 219}, "gap_of_these_bands_eV": 2.89}, "ground_state": {"method": "r²SCAN+rVV10", "program": "dft", "energy_above_hull_meV_per_atom": 458, "magnetic_order": "none"}, "notes_on_the_results": {"notes": ["The holes are so heavy that they may hop rather than move in bands, which the calculation assumes.", "The bands have a gap of 2.89 eV, against a gap of 2.91 eV without spin–orbit coupling.", "Within 0.3 eV of their top, the valence bands have maxima at a point near k = (−0.25, 0.58, 0.27) (2 valleys), at Γ (one valley, 0.05 eV lower), at the zone-boundary point k = (−0.5, 0.5, 0.5) (one valley, 0.07 eV lower) and at Γ (one valley, 0.30 eV lower). Here k is in the reciprocal axes of the conventional cell. Valleys with a barrier of under 15 meV between them count as one. Where two bands cross, the interpolation can make the crossing look like a valley.", "The sums count the calculated bands' states within 1.2 eV of the band edges, with BoltzTraP2's limit on the Fermi function's argument (fd._FD_XMAX) set to 60. For the second set, our script finds the mean squared velocity at each energy in bins of 0.005 meV, on up to eight randomly shifted k-meshes.", "BoltzTraP2 interpolated the bands from 747 k-points that symmetry leaves distinct, and misses further points near the edges by about 1 meV. The crystal's lattice planes lie up to 8.2 Å apart, so each k-point near a band edge was put on a line of 16 across the zone, at right angles to those planes. As a check, the sums were repeated with lines of half as many, and with a Fourier series that is smoother from one line to the next, each time with other random shifts. That changes the given tables of Seebeck coefficients and conductivities by 1% or less, with a coefficient's size taken as at least 86 μV/K and at most 500.", "The highest power factor is sought among the dopings of 10¹⁷ to 10²¹ per cm³ that give the coefficient the carriers' own sign, and leave the Fermi level within 0.5 eV of the gap. At 600 and 900 K it is still rising at one of those limits.", "The remaining notes are on the crystal's structure and ground state.", "Its volume ends 8% smaller than in the measured structure from which it began. The calculation leaves out thermal and zero-point expansion."]}, "run_times": {"this_property": ["r²SCAN single point, 2 runs (36 atoms): 11 s (36 k-points) and 19 s (120 k-points) on 16 vCPUs (AMD EPYC).", "r²SCAN single point with band energies, 3 runs (36 atoms, 36 k-points): from 9 s (bands at 15 k-points) to 20 s (bands at 78 k-points) on 16 vCPUs (AMD EPYC), summing to 43 s.", "r²SCAN+SOC single point with band energies, 2 runs (36 atoms, 36 k-points): 73 s (bands at 61 k-points) and 2.2 min (bands at 195 k-points) on 16 vCPUs (Intel Xeon).", "r²SCAN+SOC single point with band energies, 3 runs (36 atoms, 36 k-points): from 2.4 min to 9.1 min (both of those: bands at 178 k-points) on 16 vCPUs (Intel Xeon), summing to 17 min.", "BoltzTraP2, band interpolation and Boltzmann transport, 3 runs (36 atoms, 12 bands): from 12 s (375 irreducible k-points) to 20 s (747 irreducible k-points) on 4 vCPUs (AMD EPYC), summing to 52 s.", "BoltzTraP2, band interpolation and search for valleys (36 atoms, 12 bands, 220 irreducible k-points): 2 s on 4 vCPUs (AMD EPYC).", "Together these used 5.8 vCPU-hours."]}}